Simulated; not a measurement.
{"formula": "GdNiSn", "space_group": "Pnma", "property": "plasma frequency and Fermi velocity", "method": {"name": "r²SCAN", "program": "The DFT code and BoltzTraP2 26.3.1", "known_error": "In our tests on 28 metals, its plasma frequencies missed the measured ones by 13% in the median and were mostly too high, most of all in the magnets Fe and FeSn, at 1.7 and 2.6 times the measured."}, "notes": ["BoltzTraP2 interpolated the bands from 6447 irreducible k-points. The sums over the Fermi surface are at 300 K, without spin–orbit coupling. The plasma frequency is Drude's, unscreened. All electrons are taken to have one mean free path λ, which isn't calculated. Correlations that make electrons heavier are left out.", "These are the figures of the magnetic order that is given, and can change much with that order.", "The remaining notes are on the crystal's structure and ground state.", "r²SCAN can choose the wrong magnetic order in a metal."], "caution": "Some of these results are doubtful; see the notes after them.", "values": {"plasma_frequency_eV": 2.84, "rms_fermi_velocity_1e5_m_per_s": 3.12, "resistivity_times_mean_free_path_1e-16_ohm_m2": 20.3, "lowest_plasma_frequency_eV": 2.11, "highest_plasma_frequency_eV": 3.75, "resistivity_times_mean_free_path_along_best_axis_1e-16_ohm_m2": 11.3, "resistivity_times_mean_free_path_along_worst_axis_1e-16_ohm_m2": 36.2}, "structure": {"cell": {"a": 7.243, "b": 4.476, "c": 7.641}, "sites": [["Gd", "4c", -0.0157, 0.25, 0.1994], ["Ni", "4c", 0.1975, 0.25, 0.5856], ["Sn", "4c", 0.3137, 0.25, 0.9129]], "relaxed_in": "r²SCAN", "starting_structure": "a measured one from the Crystallography Open Database"}, "ground_state": {"method": "r²SCAN", "program": "dft", "energy_above_hull_meV_per_atom": 0, "magnetic_order": "antiferromagnetic"}, "notes_on_the_results": {"notes": ["The plasma frequency is 3.75 eV along b, 2.37 along c and 2.11 along a, with a root mean square of 2.84. On their own k-mesh, these sums have 0.65 states per eV and atom at the Fermi level.", "The resistivity times λ is 11.3 × 10⁻¹⁶ Ω m² along b, 31.8 along c and 36.2 along a, with a harmonic mean of 20.3.", "These figures aren't quite converged: between the two densest k-meshes that were used, the lowest, the middle and the highest plasma frequency differ by 0.06, 0.13 and 0.00 eV, and their root mean square by 2%.", "The remaining notes are on the crystal's structure and ground state.", "Learned potentials relaxed some other structures of this formula and put them higher, and DFT didn't calculate them, so one may still be lower."]}, "run_times": {"this_property": ["r²SCAN single point with band energies, 39 runs (24 atoms, 192 k-points, spin-polarised): from 95 s (bands at 52 k-points) to 5.1 min (bands at 323 k-points) on 16 vCPUs (AMD EPYC), summing to 2.4 h.", "BoltzTraP2, band interpolation and Boltzmann transport, 5 runs (24 atoms, 24 bands): from 5 s (52 irreducible k-points) to 39 s (2,322 irreducible k-points) on 4 vCPUs (AMD EPYC), summing to 67 s.", "BoltzTraP2, band interpolation and Boltzmann transport (24 atoms, 24 bands, 6,447 irreducible k-points): 2.1 min on 32 vCPUs (AMD EPYC).", "Together these used 40 vCPU-hours."]}}